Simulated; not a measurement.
{"formula": "Ba2OSe", "space_group": "Pmn2_1", "property": "effective masses", "method": {"name": "r²SCAN+rVV10 without spin–orbit coupling or phonons, as the bare bands' conductivity masses, averaged over each edge's carriers at 300 K", "program": "The DFT code and BoltzTraP2 26.3.1", "known_error": "In our tests against HSE06 with spin–orbit coupling, r²SCAN's mean masses were 8% off for the electrons of 12 semiconductors and 13% off for the holes of nine, which were mostly too light."}, "notes": ["A carrier's mass is the harmonic mean over directions.", "The distance to the next band is the least at one k-point, among the states within 0.1 eV of the edge.", "The remaining notes are on the crystal's structure and ground state.", "The gap in r²SCAN+rVV10 is typically 20 to 30% too narrow, by our tests."], "caution": "The crystal's structure or ground state is in some doubt; see the notes after the results.", "values": {"electron_mass_mₑ": 0.49, "electron_masses_by_direction_mₑ": {"along a": 0.31, "along b": 0.48, "along c": 1.2}, "electron_density_of_states_mass_mₑ": 0.55, "effective_density_of_conduction_states_at_300_K_per_cm3": 1e+19, "conduction_bottom_at": "Γ", "distance_to_the_next_conduction_band_eV": 0.62, "hole_mass_mₑ": 0.98, "hole_masses_by_direction_mₑ": {"along a": 0.39, "along b": 2.8, "along c": 8.3}, "hole_density_of_states_mass_mₑ": 2.2, "effective_density_of_valence_states_at_300_K_per_cm3": 8e+19, "valence_top_at": "Γ", "distance_to_the_next_valence_band_eV": 0.0}, "structure": {"cell": {"a": 4.107, "b": 8.483, "c": 6.553}, "sites": [["Ba", "2a", 0, 0.07, 0], ["Ba", "2a", 0, 0.6508, 0.0856], ["O", "2a", 0, 0.1251, 0.6207], ["Se", "2a", 0, 0.6479, 0.5933]], "relaxed_in": "r²SCAN+rVV10", "starting_structure": "a calculated one from the Open Quantum Materials Database"}, "ground_state": {"method": "r²SCAN+rVV10", "program": "dft", "energy_above_hull_meV_per_atom": 104, "magnetic_order": "none"}, "notes_on_the_results": {"notes": ["The remaining notes are on the crystal's structure and ground state.", "Another structure of this formula, one built by analogy with a form of Ba₂OTe, in space group P4/nmm, lies 75 meV per atom below the crystal."]}, "run_times": {"this_property": ["r²SCAN+rVV10 single point with band energies (8 atoms, 54 k-points, bands at 54 k-points): 26 s on 4 vCPUs (Intel Xeon).", "r²SCAN+rVV10 single point with band energies, 5 runs (8 atoms, 54 k-points): from 8 s (bands at 182 k-points) to 22 s (bands at 251 k-points) on 16 vCPUs, summing to 88 s.", "BoltzTraP2, band interpolation and Boltzmann transport (8 atoms, 4 bands, 703 irreducible k-points): 17 s on 4 vCPUs (Intel Xeon).", "Together these used 26 vCPU-minutes."]}}